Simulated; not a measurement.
{"formula": "RhVO4", "space_group": "I4_1md", "property": "elastic stiffness", "method": {"name": "r²SCAN, from the stresses under small strains with the atoms relaxed, at 0 K", "program": "dft", "known_error": "In our tests of r²SCAN on semiconductors and insulators without moments, the bulk modulus was typically 6% from the measured one (167 crystals), and the shear modulus 4%, mostly too high (57)."}, "caution": "Some of these results are doubtful; see the notes after them.", "values": {"bulk_modulus_GPa": null, "shear_modulus_GPa": null, "young_modulus_GPa": null, "poisson_ratio": null, "elastically_stable": null, "elastic_constants_GPa": null, "density_g_per_cm3": 5.96}, "structure": {"cell": {"a": 6.483, "c": 5.781}, "sites": [["Rh", "4a", 0, 0, 0], ["V", "4a", 0, 0, 0.5186], ["O", "8b", 0, 0.3096, 0.5218], ["O", "8b", 0, 0.299, 0.9826]], "relaxed_in": "r²SCAN", "starting_structure": "a calculated one from the Alexandria database"}, "ground_state": {"method": "r²SCAN", "program": "dft", "energy_above_hull_meV_per_atom": 24, "magnetic_order": "none"}, "notes_on_the_results": {"notes": ["A strain of about 1% moves atoms by up to 0.15 Å, which gains up to 4 meV per atom, so the crystal is unstable or nearly so, and there are no reliable elastic constants.", "A linear fit to the stresses all the same gives, in GPa, C₁₁ = 480, C₁₂ = 60.0, C₁₃ = 182, C₃₃ = 436, C₄₄ = −2.4, C₆₆ = 26.0 (atoms relaxed under strains of about 1%, x along a and y in the plane of a and b). By those the crystal would be mechanically unstable. These numbers may be far off, and don't count as results.", "The remaining notes are on the crystal's structure and ground state.", "The crystal lies 24 meV per atom above another structure of this formula, one from our own calculations in space group Cmcm.", "In r²SCAN, a gap as narrow as this crystal's is often half the real one, or less."]}, "run_times": {"this_property": ["r²SCAN relaxation in a fixed cell for the elastic constants, 4 runs (12 atoms, 13×13×13 k-mesh): from 2.1 min (5 steps) to 12 min (15 steps) on 16 vCPUs (AMD EPYC), summing to 29 min.", "r²SCAN single point for the elastic constants (12 atoms, 13×13×13 k-mesh): 16 s on 16 vCPUs (AMD EPYC).", "Together these used 7.8 vCPU-hours."]}}